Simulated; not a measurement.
{"formula": "Tl2ZnSnCl6", "space_group": "P1", "property": "refractive index and optical absorption", "method": {"name": "r²SCAN+rVV10 by independent particles, moved to HSE06's gap, without excitons, local fields, phonons or spin–orbit coupling", "program": "dft", "known_error": "In our tests on 54 crystals with direct gaps over 1.2 eV, it missed the refractive index measured below the gap by 3% on average, while Abbe numbers were about a quarter too high, and absorption near the edge was often only half the measured."}, "notes": ["If p, d or f levels of Tl form a band edge, spin–orbit coupling mixes them, which can shrink the spread between polarisations.", "The onsets share the error of HSE06's gap. In our tests on ten halides of Tl or Pb, HSE06 without spin–orbit coupling missed the measured gap by 0.3 eV on average, either way.", "In our tests on five halides of Tl or Pb, HSE06's gap with the coupling was 0.4 to 1.0 eV narrower than the measured one.", "Coordinates of k are in the reciprocal axes of the conventional cell.", "The remaining notes are on the crystal's structure and ground state.", "Without spin–orbit coupling, the gap in r²SCAN+rVV10 of a halide of Tl or Pb is typically about 10% too narrow.", "With spin–orbit coupling a gap in r²SCAN+rVV10 is usually too narrow, so it needn't be nearer the real one than the gap without."], "caution": "Some of these results are doubtful; see the notes after them.", "structure": {"cell": {"a": 5.76, "b": 8.489, "c": 6.902, "alpha": 111.08, "beta": 90.77, "gamma": 112.92}, "sites": [["Tl", "1a", 0, 0, 0], ["Tl", "1a", 0.2359, 0.5877, 0.6948], ["Zn", "1a", 0.5143, 0.6236, 0.2337], ["Sn", "1a", 0.599, 0.21, 0.574], ["Cl", "1a", 0.1134, 0.4135, 0.1962], ["Cl", "1a", 0.1351, 0.1533, 0.5393], ["Cl", "1a", 0.4599, 0.88, 0.2268], ["Cl", "1a", 0.5252, 0.0388, 0.8119], ["Cl", "1a", 0.6966, 0.5506, -0.0532], ["Cl", "1a", 0.7518, 0.6727, 0.5249]], "relaxed_in": "r²SCAN+rVV10", "starting_structure": "a calculated one from the Alexandria database"}, "values": {"refractive_index_at_long_wavelengths": 2.01, "electronic_permittivity": 4.04, "refractive_index_at_589_nm": 2.09, "refractive_index_at_589_nm_by_polarisation": {"at 23° from c": 2.03, "at 20° from a": 2.11, "at 60° from b": 2.12}, "birefringence_at_long_wavelengths": 0.071, "birefringence_at_589_nm": 0.093, "abbe_number": 18, "onset_of_direct_absorption_at_1_per_μm_eV": 3.82, "onset_above_band_gap_eV": 0.02, "onset_of_direct_absorption_at_10_per_μm_eV": 4.21, "direct_absorption_at_589_nm_per_μm": 0, "efficiency_of_an_ideal_solar_cell_0.5_μm_thick_by_direct_absorption_percent": 0.2}, "ground_state": {"method": "r²SCAN+rVV10", "program": "dft", "energy_above_hull_meV_per_atom": 31, "magnetic_order": "none"}, "notes_on_the_results": {"notes": ["Every transition is moved up by 0.48 eV, which makes the least direct gap 3.82 eV, as in HSE06. That is also its band gap, to within 0.02 eV.", "The transition across r²SCAN+rVV10's least direct gap, at a point near k = (−0.53, 0.33, 0.17), is allowed: its Kane energy 2|p|²/m is 2.48 eV, as a mean over polarisations.", "Some polarisation reaches 1 per μm at 3.82 eV, and at 3.97 eV all of them do, a spread of 0.15 eV. The first polarisation lies at 51° from a and the last at 25° from c, 90° apart.", "Up to 11 eV, the mean ε₂, smoothed by 0.1 eV, has a peak of 5.6 at 6.6 eV.", "Spin–orbit coupling, which is left out, narrows the least direct gap by 0.18 eV, and may move the onsets by as much.", "The remaining notes are on the crystal's structure and ground state.", "The crystal's relaxation moved far from the starting structure."]}, "run_times": {"this_property": ["HSE06 single point with band energies (10 atoms, 36 k-points, bands at 8 k-points): 36 s on 16 vCPUs (Intel Xeon).", "r²SCAN+rVV10 single point with independent-particle optics (10 atoms, 72 k-points, 36-point k-mesh for the optics, 98 bands, k·p interpolation between the k-points): 48 s on 4 vCPUs (AMD EPYC).", "r²SCAN+rVV10 single point with independent-particle optics (10 atoms, 72 k-points, 1 k-point for the optics, 22 empty bands): 22 s on 16 vCPUs (Intel Xeon).", "Together these used 19 vCPU-minutes."]}}